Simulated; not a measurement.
{"formula": "CaYAg3", "space_group": "Cmcm", "property": "electric field gradients and quadrupole couplings", "method": {"name": "r²SCAN", "program": "dft", "known_error": "In our tests on 74 crystals, 83 quadrupole couplings of various elements lay typically 10% from the measured ones, and within 25% four times in five, though small ones can be far off."}, "notes": ["The gradients are for atoms at rest. Vzz is the tensor's principal value of largest size. A coupling is the size of eQVzz/h, for the isotope's tabulated quadrupole moment Q (Stone, IAEA, INDC(NDS)-0833, 2021). A site's number counts its element's sites in the structure's order."], "caution": "Some of these results are doubtful; see the notes after them.", "structure": {"cell": {"a": 3.634, "b": 27.9, "c": 4.716}, "sites": [["Ca", "4c", 0, 0.2064, 0.25], ["Y", "4c", 0, 0.9277, 0.25], ["Ag", "4c", 0, 0.3283, 0.25], ["Ag", "4c", 0, 0.5225, 0.25], ["Ag", "4c", 0, 0.6182, 0.25]], "relaxed_in": "r²SCAN", "starting_structure": "a guess, made by putting other elements into a known structure and scaling its cell"}, "values": {"sites": {"Ca": {"Vzz_1e21_V_per_m2": 0.6, "asymmetry": 0.3, "Vzz_axis": "along a", "isotope": "43Ca", "quadrupole_coupling_size_MHz": 0.594, "highest_NQR_line_MHz": 0.126}, "Y": {"Vzz_1e21_V_per_m2": -1.69, "asymmetry": 0.2}, "Ag1": {"Vzz_1e21_V_per_m2": 7.19, "asymmetry": 0.16}, "Ag2": {"Vzz_1e21_V_per_m2": 11.1, "asymmetry": 0.42}, "Ag3": {"Vzz_1e21_V_per_m2": 9.09, "asymmetry": 0.45}}}, "ground_state": {"method": "r²SCAN", "program": "dft", "energy_above_hull_meV_per_atom": 72, "magnetic_order": "none"}, "notes_on_the_results": {"notes": ["At Y, Ag1, Ag2 and Ag3, a coarser mesh of k-points may change the gradient by up to a quarter, or by 0.04 × 10²¹ V/m² where it is small."]}, "run_times": {"this_property": ["r²SCAN single point with electric field gradients, 2 runs (10 atoms): 19 s (880 k-points) and 31 s (2,125 k-points) on 16 vCPUs (AMD EPYC)."]}}